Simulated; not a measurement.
{"formula": "Y2ScN3", "space_group": "Immm", "property": "large polarons", "method": {"name": "r²SCAN, by Fröhlich's model and Feynman's solution of it, from the band masses, the Born charges and the vibrations at Γ", "program": "dft", "known_error": "In our tests on six simple semiconductors and halides, the electrons' coupling lay within 20% of the value that follows from measurements in five (listed by Devreese, arXiv:cond-mat/0004497) and was half of it in CuCl (whose measured phonon we took from memory), and holes, edges of d or f bands and compounds of Pb, Bi or Po weren't tested."}, "caution": "Some of these results are doubtful; see the notes after them.", "values": {"electron_frohlich_coupling": null, "electron_polaron_binding_meV": null, "electron_polaron_mass_m_e": null, "hole_frohlich_coupling": null, "hole_polaron_binding_meV": null, "hole_polaron_mass_m_e": null, "mean_longitudinal_polar_phonon_meV": null}, "structure": {"cell": {"a": 3.366, "b": 4.789, "c": 10.121}, "sites": [["Y", "4i", 0, 0, 0.3346], ["Sc", "2a", 0, 0, 0], ["N", "2d", 0.5, 0, 0.5], ["N", "4j", 0.5, 0, 0.1577]], "relaxed_in": "r²SCAN", "starting_structure": "a calculated one from the Alexandria database"}, "ground_state": {"method": "r²SCAN", "program": "dft", "energy_above_hull_meV_per_atom": 59, "magnetic_order": "none"}, "notes_on_the_results": {"notes": ["A vibration at Γ is imaginary, at 50i cm⁻¹, so the crystal would distort. That vibration's kinetic energy is 64% N and 36% Sc. The model can't be solved with that vibration. ε∞, which doesn't depend on the vibrations, is 9.92.", "The remaining notes are on the crystal's structure and ground state.", "In r²SCAN, a gap as narrow as this crystal's is often half the real one, or less."]}, "run_times": {"this_property": ["r²SCAN DFPT Γ-point phonons, permittivity and Born charges with their ground state (6 atoms, 243 k-points, 1,944-point k-mesh for the density and further k-points of its own for the field's response): 32 s on 16 vCPUs (AMD EPYC).", "r²SCAN single point with band energies, 5 runs (6 atoms, 243 k-points): from 7 s (bands at 1 k-point) to 9 s (bands at 56 k-points) on 4 vCPUs (AMD EPYC), summing to 39 s.", "Together these used 11 vCPU-minutes."]}}